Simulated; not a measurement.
{"formula": "K2MgCl3F", "space_group": "Immm", "property": "spin–orbit splittings at the band edges", "method": {"name": "r²SCAN with spin–orbit coupling", "program": "dft", "known_error": "In our tests on 11 semiconductors with no atom heavier than tellurium, r²SCAN's split-off energies were typically 5% under the measured ones (in Carrier and Wei, arXiv:cond-mat/0403409), while its gaps are usually too narrow, and its spin splittings have had only one test against measurement (Sakano et al., arXiv:1205.3005)."}, "notes": ["The bands, and so the gap, were made self-consistent with spin–orbit coupling, with no atom moved.", "The crystal has an inversion, which with time reversal keeps every level twofold, so no band's spins are split.", "The remaining notes are on the crystal's structure and ground state.", "The gap of a halide in r²SCAN is typically 25 to 35% too narrow, by our tests."], "structure": {"cell": {"a": 3.945, "b": 5.024, "c": 16.225}, "sites": [["K", "4i", 0, 0, 0.3514], ["Mg", "2a", 0, 0, 0], ["Cl", "2d", 0.5, 0, 0.5], ["Cl", "4i", 0, 0, 0.1583], ["F", "2b", 0, 0.5, 0.5]], "relaxed_in": "r²SCAN", "starting_structure": "a calculated one from the Alexandria database"}, "values": {"r²SCAN_gap_without_the_coupling_eV": 6.0, "r²SCAN_gap_with_the_coupling_eV": 6.0, "valence_top_at": "Γ", "conduction_bottom_at": "Γ", "valence_spin_splitting_meV": 0, "valence_spin_splitting_coefficient_α_eV_Å": 0, "conduction_spin_splitting_meV": 0, "conduction_spin_splitting_coefficient_α_eV_Å": 0}, "ground_state": {"method": "r²SCAN", "program": "dft", "energy_above_hull_meV_per_atom": 37, "magnetic_order": "none"}, "notes_on_the_results": {"notes": ["Without the coupling, neither edge is a threefold level that lies clear of the other bands, so no split-off energy is given."]}, "run_times": {"this_property": ["r²SCAN+SOC single point with band energies (7 atoms, 64 k-points, with a search for the band edges over many further k-points): 10 s on 16 vCPUs (Intel Xeon)."]}}